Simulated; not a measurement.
{"material": "Fd-3m TiW(111) [bcc (111)] on Pnma Ni₃B(010)", "family": "joints between two conductors", "design": {"substrate": "Ni3B", "film": "TiW", "fit": 1}, "method": "One abrupt interface between two stoichiometric slabs in vacuum, at 0 K, with the film strained to the substrate. Indices are on the axes of each space group's standard setting. Each crystal was relaxed beforehand in r²SCAN+rVV10 in VASP. The learned potential PET-MAD ranked its faces and endings, and with D3 chose the arrangement, and but for magnetic metals and some other magnets set the film's thinning and inner displacements and each slab's far face, which DFT holds as they are. r²SCAN+rVV10 in our DFT code (PAW, 480 eV, dipole correction) relaxed up to 6 Å on each side of the interface, and the same atoms of each slab alone, for up to three pairs of endings. The values are those of the pair with the highest work of separation less the cost of its two cuts, which is the potential's less what the bare slabs gain in DFT.", "check_against_measurements": {"summary": "The works were compared with published values for 30 pairs. The 6 pairs of solid elements, whose values rest on estimated surface energies, were 0.27 J/m² off (root mean square), but the 24 of a metal on a carbide, nitride or boride, mostly measured as liquid drops and then raised by 28% (the median by which the solid metals' calculated surface energies exceed their liquids' measured surface tensions), were 1.3 J/m² too high on average, and their differences hardly beat predicting none (1.15 against 1.26 J/m²). The work functions of 41 faces, nearly all of elements, were 0.31 eV off, and 0.11 eV too low on average. Works between other compounds, and the distance, are unchecked. About a fifth of the library was added after this comparison: most of its magnets, ordered alloys and semimetals, every crystal of over 24 atoms, and those with Pr, Nd or a noble gas.", "properties": {"work of separation": {"bar": "missed, with an error in a change of 1.18 J/m², against a bar of 0.45 and 1.44 for predicting no change", "least_change_taken_as_resolved": "1.45 J/m²"}, "contact potential": {"bar": "missed, with an error in a change of 0.41 eV, against a bar of 0.30 and 0.82 for predicting no change", "least_change_taken_as_resolved": "0.45 eV"}}}, "warnings": ["Under this face, TiW's ordered cell has planes with unlike shares of Ti and W, where a random alloy's are alike. So its bare levels and the values belong to this ordering and ending, and needn't be the alloy's.", "TiW is a small ordered cell, which stands for a crystal whose mixed atoms are usually disordered.", "Nothing tests how far the two crystals would react in time, or whether this interface could be grown. Other faces, endings or oxygen contents can give very different values."], "caution": "Some of these results are doubtful; see the notes after them.", "substrate": {"formula": "Ni3B", "space_group": "Pnma", "lattice_lengths_A": [5.139, 6.54, 4.328], "face": "(010)", "cells_in_the_ending": 1, "outer_planes_before_relaxing": "Ni₂, Ni₂B₂ at 1.2 Å, Ni₂ at 2.5 Å", "on_the_relaxed_bare_face": "each element's outermost atom lies at a depth of 0.0 Å for Ni and 1.2 Å for B", "bare_work_function_eV": 4.37}, "film": {"formula": "TiW", "space_group": "Fd-3m", "lattice_lengths_A": [6.341, 6.341, 6.341], "face": "(111)", "cells_in_the_ending": 1, "outer_planes_before_relaxing": "Ti, Ti at 0.9 Å, W at 1.8 Å, W at 2.7 Å", "on_the_relaxed_bare_face": "each element's outermost atom lies at a depth of 0.0 Å for Ti and 1.7 Å for W", "note": "The lattice lengths are the unstrained crystal's, and the bare levels the strained film's.", "bare_work_function_eV": 3.37}, "fit": "4 cells of TiW(111) on 3 of Ni₃B(010), with [10-1] along [001], in 66.7 Å² and 160 atoms; the film is strained by −0.7% and −3.5% in the plane and +2.4% along its normal", "values": {"work_of_separation_J_per_m2": 6.23, "shortest_distance_across_A": 2.36, "contact_potential_eV": -1.0}, "standard_errors": {"work_of_separation_J_per_m2": 0.24, "contact_potential_eV": 0.04, "shortest_distance_across_A": 0.02}, "definitions": {"work_of_separation_J_per_m2": "The energy to part the interface into two relaxed slabs, with the film still strained.", "shortest_distance_across_A": "The shortest distance between an atom of the substrate and one of the film.", "contact_potential_eV": "The film's work function less the substrate's, on the bare faces that join.", "standard_errors": "Rough allowances for tied endings, a field in a slab, charge in r²SCAN's bands or a semimetal's gap on the k-mesh. They aren't statistical, and leave out the method's own error."}, "search": ["the learned potential PET-MAD, with D3's dispersion, relaxed 126 placings of 9 pairs of endings, and has a work of separation of 6.45 J/m² for this one", "Ni₃B ends, before relaxing and in one cell of its face, in Ni₂, Ni₂B₂ at 1.2 Å, Ni₂ at 2.5 Å", "TiW ends, before relaxing and in one cell of its face, in Ti, Ti at 0.9 Å, W at 1.8 Å, W at 2.7 Å", "TiW's indices are on its ordered cell's axes, and its (111) is the (111) face of its parent bcc"], "other_endings": ["in the same DFT with TiW ending in Ti, W at 0.9 Å, W at 1.8 Å, Ti at 2.7 Å, which ranks 0.12 J/m² behind: contact potential −1.09 eV and work of separation 5.75 J/m², with a bare work function of 3.29 eV for TiW and W–Ni nearest across (its joined cell's furthest atom, of Ni, moved 2.26 Å; less sure, for a rearranged joined cell and the start of a reaction or of mixing)", "in the same DFT with Ni₃B ending in Ni₂, Ni₂ at 0.8 Å, Ni₂B₂ at 2.0 Å and TiW ending in Ti, W at 0.9 Å, W at 1.8 Å, Ti at 2.7 Å, which ranks 0.44 J/m² behind: contact potential −1.62 eV and work of separation 5.61 J/m², with a bare work function of 4.91 eV for Ni₃B, a bare work function of 3.29 eV for TiW and Ti–Ni nearest across (its joined cell's furthest atom, of Ni, moved 2.48 Å; less sure, for a rearranged joined cell)", "another pair of endings ties with the first, in this ranking or in the potential's alone, so its values could have come first"], "bonding": "shortest distance across 2.36 Å (Ti–Ni, the film's atom first); contacts within 1.17 times their covalent radii and 0.7 Å of both atoms' shortest: Ti–Ni 62.9 per nm² at 2.36–3.07 Å, Ti–B 9.0 per nm² at 2.39–2.54 Å, W–Ni 6.0 per nm² at 2.41–2.60 Å", "structure": {"cell_A": [[4.328, 0.0, 0.0], [0.0, 15.418, 0.0], [0.0, 0.0, 40.32]], "symbols": "Ni Ni Ni Ni B B Ni Ni Ni Ni Ni Ni B B Ni Ni Ni Ni Ni Ni B B Ni Ni Ni Ni Ni Ni B B Ni Ni Ni Ni Ni Ni B B Ni Ni Ni Ni Ni Ni B B Ni Ni Ni Ni Ni Ni B B Ni Ni Ni Ni Ni Ni B B Ni Ni Ni Ni Ni Ni B B Ni Ni Ni Ni Ni Ni B B Ni Ni Ni Ni Ni Ni B B Ni Ni Ni Ni Ni Ni B B Ni Ni W W Ti Ti W W Ti Ti W W Ti Ti W W Ti Ti W W Ti Ti W W Ti Ti W W Ti Ti W W Ti Ti W W Ti Ti W W Ti Ti W W Ti Ti W W Ti Ti W W Ti Ti W W Ti Ti W W Ti Ti W W Ti Ti", "substrate_atoms": 96, "positions_from_the_learned_potential_A": [[1.47, 4.22, 6.73], [0.68, 1.65, 6.73], [3.72, 5.0, 7.82], [2.76, 2.42, 7.82], [0.27, 3.18, 7.89], [1.88, 0.61, 7.89], [0.66, 1.64, 9.12], [1.5, 4.21, 9.12], [3.66, 3.5, 9.88], [2.83, 0.93, 9.88], [0.56, 0.14, 11.13], [1.6, 2.71, 11.13], [4.06, 1.97, 11.11], [2.42, 4.54, 11.12], [2.83, 0.93, 12.34], [3.66, 3.5, 12.34], [1.49, 4.21, 13.15], [0.67, 1.64, 13.15], [3.77, 4.97, 14.4], [2.75, 2.44, 14.39], [0.27, 3.17, 14.36], [1.92, 0.63, 14.35], [0.66, 1.68, 15.6], [1.51, 4.14, 15.62], [3.66, 3.49, 16.58], [2.81, 0.99, 16.43], [0.6, 0.12, 17.55], [1.56, 2.59, 17.83], [4.05, 1.91, 17.63], [2.32, 4.49, 17.59], [3.17, 0.8, 19.07], [1.3, 4.42, 19.47], [1.47, 9.36, 6.73], [0.68, 6.79, 6.73], [3.72, 10.13, 7.82], [2.76, 7.56, 7.82], [0.27, 8.32, 7.89], [1.88, 5.75, 7.89], [0.66, 6.78, 9.12], [1.5, 9.34, 9.12], [3.66, 8.64, 9.88], [2.83, 6.07, 9.88], [0.56, 5.28, 11.13], [1.6, 7.85, 11.13], [4.06, 7.11, 11.11], [2.42, 9.68, 11.12], [2.83, 6.07, 12.34], [3.66, 8.64, 12.34], [1.49, 9.35, 13.15], [0.67, 6.78, 13.15], [3.74, 10.15, 14.39], [2.72, 7.57, 14.38], [0.25, 8.34, 14.35], [1.89, 5.73, 14.38], [0.62, 6.81, 15.55], [1.5, 9.39, 15.6], [3.67, 8.69, 16.43], [2.78, 6.05, 16.34], [0.56, 5.38, 17.49], [1.56, 7.83, 17.56], [4.01, 7.17, 17.56], [2.43, 9.61, 17.63], [2.94, 6.02, 18.74], [3.32, 8.51, 19.08], [1.47, 14.49, 6.73], [0.68, 11.93, 6.73], [3.72, 15.27, 7.82], [2.76, 12.7, 7.82], [0.27, 13.46, 7.89], [1.88, 10.89, 7.89], [0.66, 11.92, 9.12], [1.5, 14.48, 9.12], [3.66, 13.78, 9.88], [2.83, 11.21, 9.88], [0.56, 10.42, 11.13], [1.6, 12.99, 11.13], [4.06, 12.25, 11.11], [2.42, 14.82, 11.12], [2.83, 11.2, 12.34], [3.66, 13.77, 12.34], [1.49, 14.49, 13.15], [0.67, 11.92, 13.15], [3.77, 15.28, 14.38], [2.73, 12.67, 14.4], [0.27, 13.44, 14.39], [1.89, 10.88, 14.36], [0.65, 11.85, 15.62], [1.54, 14.52, 15.55], [3.71, 13.76, 16.34], [2.83, 11.19, 16.58], [0.6, 10.3, 17.84], [1.61, 13.08, 17.49], [4.17, 12.19, 17.59], [2.48, 14.87, 17.55], [0.85, 12.13, 19.47], [3.55, 13.73, 18.74], [3.24, 10.86, 33.59], [1.08, 12.14, 32.85], [3.25, 13.43, 32.13], [3.24, 10.86, 31.05], [1.08, 12.15, 30.13], [3.24, 13.43, 29.21], [3.24, 10.86, 28.28], [1.08, 12.15, 27.34], [3.24, 13.43, 26.41], [3.24, 10.86, 25.47], [1.08, 12.14, 24.57], [3.26, 13.44, 23.67], [3.23, 10.85, 22.62], [1.09, 12.13, 21.86], [3.3, 13.44, 21.06], [3.03, 11.08, 19.47], [1.08, 14.71, 33.59], [3.25, 0.58, 32.85], [1.08, 1.86, 32.13], [1.08, 14.71, 31.05], [3.24, 0.58, 30.13], [1.08, 1.87, 29.21], [1.08, 14.72, 28.28], [3.24, 0.59, 27.34], [1.08, 1.87, 26.41], [1.08, 14.72, 25.47], [3.25, 0.61, 24.51], [1.1, 1.88, 23.54], [1.11, 14.75, 22.62], [3.28, 0.64, 21.67], [1.18, 1.93, 20.6], [1.21, 14.65, 19.76], [3.24, 3.15, 33.59], [1.08, 4.43, 32.85], [3.25, 5.72, 32.13], [3.24, 3.15, 31.05], [1.08, 4.44, 30.13], [3.24, 5.72, 29.21], [3.24, 3.16, 28.28], [1.08, 4.44, 27.34], [3.24, 5.73, 26.41], [3.24, 3.15, 25.47], [1.08, 4.43, 24.57], [3.23, 5.73, 23.67], [3.26, 3.14, 22.63], [1.07, 4.43, 21.86], [3.19, 5.73, 21.06], [3.46, 3.37, 19.46], [1.08, 7.0, 33.59], [3.25, 8.29, 32.85], [1.08, 9.57, 32.13], [1.08, 7.0, 31.05], [3.24, 8.29, 30.13], [1.08, 9.58, 29.21], [1.08, 7.01, 28.28], [3.24, 8.29, 27.34], [1.08, 9.58, 26.41], [1.08, 7.01, 25.47], [3.23, 8.31, 24.51], [1.06, 9.59, 23.55], [1.05, 7.05, 22.62], [3.2, 8.35, 21.67], [0.98, 9.63, 20.61], [0.95, 6.94, 19.76]], "relaxed_positions_A": [[1.47, 4.22, 6.73], [0.68, 1.65, 6.73], [3.72, 5.0, 7.82], [2.76, 2.42, 7.82], [0.27, 3.18, 7.89], [1.88, 0.61, 7.89], [0.66, 1.64, 9.12], [1.5, 4.21, 9.12], [3.66, 3.5, 9.88], [2.83, 0.93, 9.88], [0.56, 0.14, 11.13], [1.6, 2.71, 11.13], [4.06, 1.97, 11.11], [2.42, 4.54, 11.12], [2.83, 0.93, 12.34], [3.66, 3.5, 12.34], [1.49, 4.21, 13.15], [0.67, 1.64, 13.15], [3.76, 4.98, 14.4], [2.74, 2.45, 14.39], [0.27, 3.17, 14.37], [1.91, 0.63, 14.36], [0.66, 1.68, 15.61], [1.49, 4.16, 15.63], [3.64, 3.48, 16.57], [2.82, 0.96, 16.44], [0.61, 0.12, 17.57], [1.58, 2.58, 17.85], [4.06, 1.91, 17.64], [2.32, 4.49, 17.61], [3.18, 0.79, 19.12], [1.33, 4.41, 19.52], [1.47, 9.36, 6.73], [0.68, 6.79, 6.73], [3.72, 10.13, 7.82], [2.76, 7.56, 7.82], [0.27, 8.32, 7.89], [1.88, 5.75, 7.89], [0.66, 6.78, 9.12], [1.5, 9.34, 9.12], [3.66, 8.64, 9.88], [2.83, 6.07, 9.88], [0.56, 5.28, 11.13], [1.6, 7.85, 11.13], [4.06, 7.11, 11.11], [2.42, 9.68, 11.12], [2.83, 6.07, 12.34], [3.66, 8.64, 12.34], [1.49, 9.35, 13.15], [0.67, 6.78, 13.15], [3.75, 10.16, 14.39], [2.72, 7.58, 14.38], [0.25, 8.34, 14.36], [1.89, 5.73, 14.39], [0.63, 6.81, 15.56], [1.5, 9.39, 15.61], [3.67, 8.67, 16.44], [2.79, 6.06, 16.36], [0.54, 5.35, 17.53], [1.55, 7.83, 17.57], [4.01, 7.16, 17.59], [2.43, 9.62, 17.64], [2.93, 6.02, 18.76], [3.3, 8.5, 19.12], [1.47, 14.49, 6.73], [0.68, 11.93, 6.73], [3.72, 15.27, 7.82], [2.76, 12.7, 7.82], [0.27, 13.46, 7.89], [1.88, 10.89, 7.89], [0.66, 11.92, 9.12], [1.5, 14.48, 9.12], [3.66, 13.78, 9.88], [2.83, 11.21, 9.88], [0.56, 10.42, 11.13], [1.6, 12.99, 11.13], [4.06, 12.25, 11.11], [2.42, 14.82, 11.12], [2.83, 11.2, 12.34], [3.66, 13.77, 12.34], [1.49, 14.49, 13.15], [0.67, 11.92, 13.15], [3.77, 15.29, 14.38], [2.73, 12.69, 14.4], [0.28, 13.44, 14.39], [1.89, 10.88, 14.37], [0.67, 11.87, 15.63], [1.53, 14.52, 15.56], [3.7, 13.76, 16.36], [2.85, 11.19, 16.57], [0.59, 10.29, 17.85], [1.62, 13.05, 17.53], [4.17, 12.2, 17.61], [2.48, 14.86, 17.59], [0.83, 12.11, 19.52], [3.56, 13.73, 18.76], [3.24, 10.83, 33.62], [1.08, 12.12, 32.89], [3.25, 13.4, 32.16], [3.24, 10.84, 31.08], [1.08, 12.12, 30.17], [3.24, 13.41, 29.24], [3.24, 10.84, 28.32], [1.08, 12.13, 27.38], [3.24, 13.41, 26.44], [3.24, 10.84, 25.51], [1.09, 12.11, 24.59], [3.26, 13.43, 23.72], [3.22, 10.83, 22.66], [1.08, 12.12, 21.91], [3.26, 13.43, 21.08], [3.0, 11.09, 19.44], [1.08, 14.69, 33.62], [3.25, 0.56, 32.89], [1.08, 1.84, 32.16], [1.08, 14.69, 31.08], [3.24, 0.56, 30.17], [1.08, 1.84, 29.24], [1.08, 14.7, 28.32], [3.24, 0.56, 27.38], [1.08, 1.85, 26.44], [1.08, 14.69, 25.51], [3.25, 0.59, 24.53], [1.11, 1.87, 23.59], [1.1, 14.76, 22.65], [3.28, 0.63, 21.71], [1.18, 1.91, 20.62], [1.21, 14.65, 19.78], [3.24, 3.12, 33.62], [1.08, 4.41, 32.89], [3.25, 5.7, 32.16], [3.24, 3.13, 31.08], [1.08, 4.41, 30.17], [3.24, 5.7, 29.24], [3.24, 3.13, 28.32], [1.08, 4.42, 27.38], [3.24, 5.7, 26.44], [3.24, 3.13, 25.51], [1.07, 4.4, 24.59], [3.23, 5.72, 23.72], [3.27, 3.12, 22.66], [1.08, 4.41, 21.91], [3.23, 5.72, 21.08], [3.49, 3.38, 19.44], [1.08, 6.98, 33.62], [3.25, 8.27, 32.89], [1.08, 9.55, 32.16], [1.08, 6.98, 31.08], [3.24, 8.27, 30.17], [1.08, 9.55, 29.24], [1.08, 6.99, 28.32], [3.24, 8.27, 27.38], [1.08, 9.56, 26.44], [1.08, 6.99, 25.51], [3.24, 8.29, 24.53], [1.05, 9.58, 23.59], [1.06, 7.06, 22.65], [3.21, 8.34, 21.71], [0.98, 9.62, 20.62], [0.95, 6.94, 19.78]], "largest_force_eV_per_A": 0.013}, "notes_on_the_results": {"warnings": ["The joined cell has rearranged, moving an atom of Ni in Ni₃B by 2.3 Å, and another search could end elsewhere.", "The crystals have begun to react or mix, and the values include that. These atoms have lost at least half of their shortest bonds to their own crystal, and are bonded to the other: 2 Ni of Ni₃B (from B to Ti)."]}, "run_times": ["structure search with the learned potential PET-MAD and D3 (160 atoms): 719 s on 16 vCPUs (AMD EPYC).", "r²SCAN+rVV10 relaxation of a slab in our DFT code, 7 runs (64 to 160 atoms): 101 to 808 s each on 16 vCPUs (AMD EPYC, Intel Xeon).", "r²SCAN+rVV10 single point of a slab in our DFT code, 7 runs (64 to 160 atoms): 68 to 620 s each on 16 vCPUs (AMD EPYC)."]}